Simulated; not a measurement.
{"formula": "NbMnGa", "space_group": "Imma", "property": "altermagnetism and spin splitting", "method": {"name": "r²SCAN", "program": "dft", "known_error": "Its classing of a given order agreed with a second analysis for all 137 antiferromagnets in our tests, so it is as sure as the calculated order and structure."}, "notes": ["The remaining notes are on the crystal's structure and ground state.", "r²SCAN can give a metal moments that are too large, or that the real one lacks, and can choose the wrong order.", "r²SCAN's large moments on Mn made several metals' volumes over 5% too large in our tests."], "values": {"is_altermagnet": false, "largest_spin_moment_within_a_sphere_μB": 3.2, "best_other_order_less_best_altermagnet_meV_per_magnetic_atom": -41}, "structure": {"cell": {"a": 4.944, "b": 5.153, "c": 7.136}, "sites": [["Nb", "4e", 0, 0.25, 0.631], ["Mn", "4c", 0.25, 0.25, 0.25], ["Ga", "4a", 0, 0, 0]], "relaxed_in": "r²SCAN", "starting_structure": "a calculated one from the Alexandria database"}, "ground_state": {"method": "r²SCAN", "program": "dft", "energy_above_hull_meV_per_atom": 15, "magnetic_order": "antiferromagnetic"}, "notes_on_the_results": {"notes": ["In the calculated order, spins are opposed in all of the Mn–Mn pairs at 2.47 Å. The real crystal's pattern can be another.", "It isn't an altermagnet, since a translation takes one spin's atoms to the other's, which makes the two spins' bands the same at every k-point. Of the orders that were searched, the best altermagnet lies 41 meV per Mn higher. That compares the best order of each sort on the structure and k-points of the search's rougher runs, and so leaves out what each gains by relaxing."]}}